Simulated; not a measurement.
{"formula": "SnBiAs2", "space_group": "R3m", "property": "plasma frequency and Fermi velocity", "method": {"name": "r²SCAN+rVV10", "program": "The DFT code and BoltzTraP2 26.3.1", "known_error": "In our tests on 28 metals, its plasma frequencies missed the measured ones by 13% in the median and were mostly too high, most of all in the magnets Fe and FeSn, at 1.7 and 2.6 times the measured."}, "notes": ["BoltzTraP2 interpolated the bands from 540 irreducible k-points. The sums over the Fermi surface are at 300 K, without spin–orbit coupling. The plasma frequency is Drude's, unscreened. All electrons are taken to have one mean free path λ, which isn't calculated. Correlations that make electrons heavier are left out."], "structure": {"cell": {"a": 4.009, "c": 23.02}, "sites": [["Sn", "3a", 0, 0, 0], ["Bi", "3a", 0, 0, 0.167], ["As", "3a", 0, 0, 0.5693], ["As", "3a", 0, 0, 0.7288]], "relaxed_in": "r²SCAN+rVV10", "starting_structure": "a calculated one from the Alexandria database"}, "values": {"plasma_frequency_eV": 4.86, "rms_fermi_velocity_1e5_m_per_s": 6.97, "resistivity_times_mean_free_path_1e-16_ohm_m2": 15.3, "lowest_plasma_frequency_eV": 4.28, "highest_plasma_frequency_eV": 5.86, "resistivity_times_mean_free_path_along_best_axis_1e-16_ohm_m2": 10.5, "resistivity_times_mean_free_path_along_worst_axis_1e-16_ohm_m2": 20.0}, "ground_state": {"method": "r²SCAN+rVV10", "program": "dft", "energy_above_hull_meV_per_atom": 117, "magnetic_order": "none"}, "notes_on_the_results": {"notes": ["The plasma frequency is 4.28 eV in the ab plane and 5.86 along c, with a root mean square of 4.86. On their own k-mesh, these sums have 0.50 states per eV and atom at the Fermi level.", "The resistivity times λ is 20.0 × 10⁻¹⁶ Ω m² in the ab plane and 10.5 along c, with a harmonic mean of 15.3."]}, "run_times": {"this_property": ["r²SCAN+rVV10 single point with band energies, 4 runs (4 atoms, 400 k-points): from 16 s (bands at 80 k-points) to 48 s (bands at 320 k-points) on 4 vCPUs (Intel Xeon), summing to 2.0 min.", "r²SCAN+rVV10 single point with band energies (4 atoms, 400 k-points, bands at 540 k-points): 19 s on 16 vCPUs (Intel Xeon).", "BoltzTraP2, band interpolation and Boltzmann transport, 3 runs (4 atoms, 3 bands): from 8 s (213 irreducible k-points) to 10 s (540 irreducible k-points) on 4 vCPUs (AMD EPYC), summing to 27 s.", "Together these used 15 vCPU-minutes."]}}